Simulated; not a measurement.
{"formula": "Na6Be2O5", "space_group": "P4_2/mnm", "property": "spin–orbit splittings at the band edges", "method": {"name": "r²SCAN with spin–orbit coupling", "program": "dft", "known_error": "In our tests on 11 semiconductors with no atom heavier than tellurium, r²SCAN's split-off energies were typically 5% under the measured ones (in Carrier and Wei, arXiv:cond-mat/0403409), while its gaps are usually too narrow, and its spin splittings have had only one test against measurement (Sakano et al., arXiv:1205.3005)."}, "notes": ["The bands, and so the gap, were made self-consistent with spin–orbit coupling, with no atom moved.", "The crystal has an inversion, which with time reversal keeps every level twofold, so no band's spins are split.", "Coordinates of k are in the reciprocal axes of the conventional cell.", "The remaining notes are on the crystal's structure and ground state.", "The gap in r²SCAN is typically 20 to 30% too narrow, by our tests."], "values": {"r²SCAN_gap_without_the_coupling_eV": 2.6, "r²SCAN_gap_with_the_coupling_eV": 2.6, "valence_top_at": "near k = (0.25, 0.25, 0)", "conduction_bottom_at": "Γ", "valence_spin_splitting_meV": 0, "valence_spin_splitting_coefficient_α_eV_Å": 0, "conduction_spin_splitting_meV": 0, "conduction_spin_splitting_coefficient_α_eV_Å": 0}, "structure": {"cell": {"a": 5.629, "c": 10.188}, "sites": [["Na", "4d", 0, 0.5, 0.25], ["Na", "4e", 0, 0, 0.2205], ["Na", "4f", 0.3377, 0.3377, 0], ["Be", "4g", 0.1957, 0.8043, 0], ["O", "2a", 0, 0, 0], ["O", "8j", 0.2101, 0.2101, 0.3677]], "relaxed_in": "r²SCAN", "starting_structure": "a guess, made by putting other elements into another crystal's structure, and relaxing or resizing it with learned potentials"}, "ground_state": {"method": "r²SCAN", "program": "dft", "energy_above_hull_meV_per_atom": 0, "magnetic_order": "none"}, "notes_on_the_results": {"notes": ["Without the coupling, neither edge is a threefold level that lies clear of the other bands, so no split-off energy is given."]}, "run_times": {"this_property": ["r²SCAN+SOC single point with band energies (26 atoms, 36 k-points, with a search for the band edges over many further k-points): 12 s on 16 vCPUs (Intel Xeon)."]}}